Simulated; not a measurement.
{"formula": "CaSbSe2F", "space_group": "P4/nmm", "property": "one free layer's structure and bands, and the energy to peel it off the crystal", "method": {"name": "r²SCAN+rVV10", "program": "dft", "known_error": "In our tests its exfoliation energies lay within the wide scatter of measurements for three crystals and 35% under the one measurement for a fourth, and of gapless layers only graphene has been compared, whose work function it put 0.3 eV too low."}, "notes": ["The layer's values leave out spin–orbit coupling.", "The layer was relaxed with about 14 Å of vacuum between its images, keeping its symmetry, and wasn't tested for distortions or unstable vibrations. Its cell is converged to about 0.3% by its stress, with any steps made between relaxations in fixed cells.", "The space group and the ground state are the bulk crystal's, as are the sizes of the errors in the later notes, though their warnings about the method hold for the layer too.", "The remaining notes are on the crystal's structure and ground state.", "The ground state's two gaps alone don't show whether spin–orbit coupling has inverted the bands."], "caution": "Some of these results are doubtful; see the notes after them.", "values": {"exfoliation_energy_meV_per_Å2": 28.9, "exfoliation_energy_meV_per_atom": 46, "layer_band_gap_eV": 0.0, "layer_work_function_eV": 4.61, "layer_magnetic_order": "none", "layer_thickness_between_outermost_nuclei_Å": 11.02, "layer_strain_when_freed_percent": -0.2, "layer_spacing_in_the_crystal_Å": 14.13, "shortest_contact_between_layers_Å": 3.53}, "structure": {"free_layer": {"layer_group_in_its_standard_setting": "p4/nmm", "cell": {"a": 3.973, "b": 3.973, "gamma": 90.0}, "columns": ["element", "x", "y", "height_Å"], "atoms": [["Ca", 0.5, 0.5, -1.296], ["Ca", 0.0, 0.0, 1.296], ["Sb", 0.0, 0.0, -5.093], ["Sb", 0.5, 0.5, 5.093], ["Se", 0.5, 0.5, -5.511], ["Se", 0.0, 0.0, -2.568], ["Se", 0.5, 0.5, 2.568], ["Se", 0.0, 0.0, 5.511], ["F", 0.0, 0.5, 0.0], ["F", 0.5, 0.0, 0.0]], "relaxed_in": "r²SCAN+rVV10"}, "bulk_crystal": {"origin_choice": 2, "cell": {"a": 3.983, "c": 14.131}, "sites": [["Ca", "2c", 0.25, 0.25, 0.0912], ["Sb", "2c", 0.25, 0.25, 0.6388], ["Se", "2c", 0.25, 0.25, 0.3888], ["Se", "2c", 0.25, 0.25, 0.8182], ["F", "2a", 0.75, 0.25, 0]], "relaxed_in": "r²SCAN+rVV10", "starting_structure": "a calculated one from the Alexandria database"}}, "ground_state": {"method": "r²SCAN+rVV10", "program": "dft", "energy_above_hull_meV_per_atom": 22, "magnetic_order": "none"}, "notes_on_the_results": {"notes": ["The layer's bands touch or nearly do, so in this method any gap is under 0.05 eV.", "The shortest contact between the crystal's layers is Sb–Se, which may be partly a chemical bond, unlike those in the van der Waals crystals of our tests.", "The remaining notes are on the crystal's structure and ground state.", "The ground state's bands, in r²SCAN+rVV10, touch or overlap only slightly, and that functional can close a real gap."]}, "run_times": {"this_property": ["r²SCAN+rVV10 single point, 6 runs (10 atoms, 980 k-points): 13 to 29 s each on 16 vCPUs (AMD EPYC), summing to 2.2 min.", "r²SCAN+rVV10 single point, 2 runs (10 atoms, 196 k-points, cell with vacuum): 33 to 35 s each on 4 vCPUs (AMD EPYC).", "r²SCAN+rVV10 relaxation in a fixed cell, 3 runs (10 atoms, 196 k-points, cell with vacuum): from 17 s (5 steps) to 19 s (6 steps) on 16 vCPUs (AMD EPYC), summing to 53 s.", "r²SCAN+rVV10 single point with band energies, 4 runs (10 atoms, 196 k-points, cell with vacuum): from 10 s (bands at 21 k-points) to 29 s (bands at 77 k-points) on 16 vCPUs (AMD EPYC), summing to 79 s.", "Together these used 75 vCPU-minutes."]}}